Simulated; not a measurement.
{"material": "amorphous SiO₂/largely crystalline HfO₂ with an oxide layer of 50% Ac and 50% Sn", "family": "dipole layers between amorphous silica and largely crystalline hafnia", "design": {"dopant": "Ac", "codopant": "Sn", "share": 50}, "added_cations_1e14_per_cm2": {"Ac": 3.63, "Sn": 3.63}, "method": "Learned potentials made this structure. NEP89 quenched the two films, and PET-MAD relaxed them, and then, with every mass set to 25 u, melted the middle of the stack at 5000 K, held it at 3200 K for 4.5 ps, cooled it to 1400 K in 9 ps and then to 100 K, and relaxed it. r²SCAN at 500 eV (PAW, Γ point, dipole correction) then relaxed it for up to 12 steps, towards 0.12 eV/Å. Atoms tagged 0 stayed where the potentials put them, and those tagged 2 moved as one body. The undoped stacks' and crystalline oxides' values were calculated beforehand in the DFT code, with the same PAW files. A threshold shift is the vacuum step of a blank, which is the same stack with a layer of HfO₂, less this stack's.", "check_against_measurements": "This method missed its check: for six elements, differences between mean shifts were 0.32 V off, where 0.25 was allowed and predicting no change gives 0.44. That supports a large change's direction, and not its size. The other quantities are unchecked. No measured shift was compared for Ac. No measured shift was compared for Sn.", "limits": "There is no silicon channel, gate metal or fixed charge, and the layer was put at the interface by hand. The potentials have no explicit long-range electrostatics. PET-MAD's energies favour large dipoles more than r²SCAN's do, so it probably exaggerates differences between layers. The slab's free faces can set its gap. The melt's height is fixed by an assumed volume for each oxide, which the added thickness mostly repeats.", "note": "This is one small glass. Its step scatters from glass to glass by 0.6 to 1.2 V, depending on the layer, so only the mean of many is a prediction. A state's shares are as the DFT code divides it among the atoms, and another division would give other shares.", "zero_of_the_shifts": "The blank only adds HfO₂ to HfO₂, which should shift nothing, yet its vacuum step lies 0.26 ± 0.05 V from that of the stack with no layer, for an unknown cause. So the zero of these shifts is unsure by about that much, and those from the blank were mostly more negative than the measured ones.", "threshold_shift_of_all_cells_V": {"mean": -0.503, "standard_error": 0.077, "cells": 111, "mean_from_the_stack_with_no_layer": -0.244}, "r2SCAN": {"vacuum_step_hafnia_less_silica_eV": -1.069, "slab_gap_eV": 3.15, "highest_filled_state_shares": {"Si": 0.0, "O": 0.94, "Hf": 0.05, "Sn": 0.0, "Ac": 0.0}, "lowest_empty_state_shares": {"Si": 0.01, "O": 0.6, "Hf": 0.04, "Sn": 0.32, "Ac": 0.02}, "threshold_shift_V": -0.952, "largest_force_left_eV_per_angstrom": 0.09, "dopants": {"Ac": {"effective_coordination_number": 5.67, "oxygen_bond_angstrom": 2.552, "share_of_its_oxygens_on_Si": 0.5, "share_of_its_oxygens_on_Hf": 0.45}, "Sn": {"effective_coordination_number": 5.19, "oxygen_bond_angstrom": 2.052, "share_of_its_oxygens_on_Si": 0.33, "share_of_its_oxygens_on_Hf": 0.56}}, "Si_O_Si_bridges": 42, "oxygens_on_one_Si": 12, "O_O_bonds": 0}, "structure_from_the_learned_potentials": {"cell_angstrom": [10.5, 10.5, 30.0], "elements": "Si O O Si O O Si O O O O O O O O O O O Si Si O Si O O O O Si Si O O Si O O Si Si O Si O Si Si O O O O Si Si O O O O O O O Si Si O O O Si Si Si O O Si O O O Si O O O Si O Hf Hf O Hf O O O Hf O O Hf O O O O O O Hf Hf Hf O O O O Hf O Hf Hf O O Hf Hf O O Hf O Hf Hf O Hf O Hf O Hf O O O O O Hf O O Hf O O O Hf O O O O O O O O O O O Hf O Hf O Sn Ac O O O Sn O O O Sn Ac O Sn O O Ac O O Ac O O", "tags": "1101100101110010011011110110010001000101000001111001001000110110100010101112221221122122211212112222111212211222211211112211221211212112212211121111111111111111111111", "positions_angstrom": [[5.247, 9.666, 11.143], [3.632, 6.612, 10.073], [6.627, 9.704, 5.613], [9.324, 1.615, 11.895], [6.281, 3.235, 12.323], [6.718, 4.893, 7.807], [4.509, 2.993, 8.52], [5.883, 2.926, 9.379], [7.6, 8.615, 7.905], [10.329, 0.366, 12.256], [5.532, 5.717, 11.884], [5.321, 0.532, 12.043], [5.556, 5.339, 5.47], [1.045, 4.351, 6.131], [4.02, 9.854, 10.102], [8.348, 3.036, 8.47], [1.243, 9.675, 5.744], [7.506, 4.683, 10.406], [2.134, 5.775, 13.712], [0.204, 8.68, 6.52], [4.863, 8.26, 11.882], [6.386, 1.625, 12.721], [1.85, 9.889, 13.354], [9.793, 2.651, 13.053], [4.457, 6.346, 7.589], [7.804, 1.172, 12.043], [4.296, 6.758, 11.575], [7.862, 9.688, 6.69], [9.864, 2.401, 6.433], [1.769, 2.566, 11.104], [4.021, 10.445, 8.63], [7.293, 3.114, 6.022], [2.915, 6.08, 5.497], [0.79, 2.25, 9.88], [3.371, 5.82, 8.652], [4.822, 3.277, 6.941], [7.117, 3.914, 9.051], [9.075, 9.937, 9.749], [1.555, 5.878, 6.386], [6.844, 4.711, 11.925], [3.652, 4.265, 9.07], [3.831, 10.454, 5.509], [1.917, 5.953, 7.967], [3.85, 1.557, 8.719], [6.113, 4.17, 6.468], [0.627, 9.409, 12.394], [6.588, 9.489, 10.277], [2.986, 6.544, 12.559], [3.699, 7.286, 16.848], [1.891, 1.73, 6.362], [5.171, 9.845, 7.648], [0.886, 0.708, 9.366], [8.015, 0.734, 7.179], [0.844, 2.901, 6.867], [0.666, 6.3, 16.157], [9.223, 9.119, 6.012], [2.683, 10.059, 7.794], [0.941, 3.118, 8.48], [0.174, 9.789, 9.486], [7.862, 8.846, 9.513], [2.395, 0.167, 6.307], [5.615, 4.749, 16.079], [8.033, 7.137, 17.578], [8.362, 2.306, 6.999], [0.85, 8.971, 10.76], [4.749, 7.971, 5.591], [0.517, 7.113, 6.129], [4.431, 6.442, 5.975], [8.307, 7.464, 10.169], [0.293, 8.938, 8.128], [9.755, 2.323, 10.51], [5.069, 9.499, 6.049], [8.15, 8.716, 19.574], [6.578, 2.217, 20.451], [9.636, 7.527, 18.732], [3.698, 9.092, 22.711], [4.816, 7.344, 22.999], [6.181, 0.341, 24.472], [10.152, 5.566, 18.959], [3.697, 5.597, 22.711], [4.814, 0.342, 22.997], [10.37, 3.763, 20.873], [7.864, 3.963, 15.107], [7.479, 9.086, 24.1], [3.698, 2.095, 22.709], [5.026, 7.57, 20.779], [8.949, 5.59, 22.711], [6.225, 2.087, 22.513], [8.624, 0.336, 24.522], [3.487, 3.412, 16.992], [8.885, 0.158, 19.224], [2.231, 9.091, 24.104], [1.003, 5.557, 20.484], [3.374, 3.844, 24.523], [3.085, 4.717, 14.469], [4.968, 3.546, 20.858], [8.623, 3.835, 24.521], [4.813, 3.845, 22.997], [8.628, 7.338, 24.528], [7.476, 2.086, 24.098], [1.519, 2.783, 16.924], [2.289, 7.129, 20.134], [2.646, 1.936, 18.77], [2.228, 2.093, 24.099], [3.98, 7.386, 19.016], [0.932, 3.843, 24.473], [8.95, 9.086, 22.71], [1.375, 9.132, 20.371], [4.279, 5.465, 18.55], [10.068, 7.338, 23.003], [10.064, 3.838, 22.998], [0.979, 9.081, 22.52], [7.479, 5.587, 24.1], [10.286, 0.539, 20.75], [6.382, 9.108, 20.497], [3.38, 7.345, 24.53], [3.937, 0.367, 18.909], [8.063, 1.956, 18.785], [5.323, 2.077, 18.77], [5.042, 0.168, 20.664], [6.227, 9.084, 22.516], [6.186, 7.338, 24.473], [3.963, 3.619, 19.169], [2.278, 3.998, 20.203], [6.182, 3.841, 24.471], [2.228, 5.593, 24.103], [2.353, 0.351, 20.611], [0.975, 2.086, 22.515], [7.543, 0.365, 20.693], [1.211, 2.076, 20.366], [6.226, 5.588, 22.515], [7.702, 3.786, 20.579], [0.976, 5.587, 22.517], [0.454, 7.593, 17.09], [4.373, 0.065, 16.969], [3.374, 0.344, 24.522], [8.948, 2.086, 22.707], [9.709, 5.833, 15.555], [0.937, 7.338, 24.478], [0.933, 0.343, 24.473], [5.556, 8.762, 18.583], [8.994, 3.771, 19.133], [2.817, 9.142, 18.756], [10.064, 0.337, 22.998], [8.216, 5.234, 12.717], [6.813, 8.697, 16.999], [1.743, 1.975, 13.421], [6.226, 1.481, 14.29], [10.358, 7.423, 20.769], [6.506, 7.427, 15.534], [7.42, 5.668, 16.197], [0.184, 2.508, 18.525], [1.621, 6.841, 14.88], [10.294, 8.128, 12.866], [3.74, 5.326, 16.361], [2.507, 9.311, 15.996], [1.585, 5.151, 16.879], [9.577, 4.268, 14.206], [7.81, 10.342, 17.307], [0.756, 5.108, 13.097], [9.972, 6.477, 11.276], [0.493, 3.258, 15.265], [7.829, 4.396, 17.693], [6.426, 2.308, 16.451], [0.061, 9.384, 18.844], [1.827, 1.118, 15.928]]}, "structure_after_r2SCAN": {"cell_angstrom": [10.5, 10.5, 30.0], "elements": "Si O O Si O O Si O O O O O O O O O O O Si Si O Si O O O O Si Si O O Si O O Si Si O Si O Si Si O O O O Si Si O O O O O O O Si Si O O O Si Si Si O O Si O O O Si O O O Si O Hf Hf O Hf O O O Hf O O Hf O O O O O O Hf Hf Hf O O O O Hf O Hf Hf O O Hf Hf O O Hf O Hf Hf O Hf O Hf O Hf O O O O O Hf O O Hf O O O Hf O O O O O O O O O O O Hf O Hf O Sn Ac O O O Sn O O O Sn Ac O Sn O O Ac O O Ac O O", "tags": "1101100101110010011011110110010001000101000001111001001000110110100010101112221221122122211212112222111212211222211211112211221211212112212211121111111111111111111111", "positions_angstrom": [[5.213, 9.618, 11.138], [3.637, 6.622, 10.052], [6.627, 9.704, 5.613], [9.293, 1.572, 11.822], [6.221, 3.174, 12.304], [6.718, 4.893, 7.807], [4.509, 2.993, 8.52], [5.886, 2.92, 9.362], [7.6, 8.615, 7.905], [10.292, 0.328, 12.198], [5.491, 5.666, 11.863], [5.291, 0.482, 12.033], [5.556, 5.339, 5.47], [1.045, 4.351, 6.131], [3.994, 9.832, 10.092], [8.348, 3.036, 8.47], [1.243, 9.675, 5.744], [7.486, 4.656, 10.418], [2.074, 5.658, 13.629], [0.204, 8.68, 6.52], [4.819, 8.22, 11.89], [6.4, 1.555, 12.661], [1.786, 9.81, 13.329], [9.696, 2.582, 13.015], [4.457, 6.346, 7.589], [7.765, 1.141, 11.871], [4.268, 6.716, 11.565], [7.862, 9.688, 6.69], [9.864, 2.401, 6.433], [1.782, 2.528, 11.06], [4.021, 10.445, 8.63], [7.293, 3.114, 6.022], [2.915, 6.08, 5.497], [0.791, 2.215, 9.856], [3.371, 5.82, 8.652], [4.822, 3.277, 6.941], [7.117, 3.914, 9.051], [9.051, 9.908, 9.749], [1.555, 5.878, 6.386], [6.791, 4.654, 11.926], [3.652, 4.265, 9.07], [3.831, 10.454, 5.509], [1.917, 5.953, 7.967], [3.85, 1.557, 8.719], [6.113, 4.17, 6.468], [0.56, 9.358, 12.364], [6.55, 9.456, 10.268], [2.946, 6.445, 12.508], [3.606, 7.175, 16.765], [1.891, 1.73, 6.362], [5.171, 9.845, 7.648], [0.858, 0.682, 9.327], [8.015, 0.734, 7.179], [0.844, 2.901, 6.867], [0.594, 6.2, 16.057], [9.223, 9.119, 6.012], [2.683, 10.059, 7.794], [0.941, 3.118, 8.48], [0.148, 9.765, 9.491], [7.832, 8.822, 9.516], [2.395, 0.167, 6.307], [5.506, 4.72, 16.004], [7.827, 7.21, 17.388], [8.362, 2.306, 6.999], [0.829, 8.94, 10.744], [4.749, 7.971, 5.591], [0.517, 7.113, 6.129], [4.431, 6.442, 5.975], [8.233, 7.42, 10.134], [0.293, 8.938, 8.128], [9.76, 2.312, 10.466], [5.069, 9.499, 6.049], [8.055, 8.585, 19.539], [6.461, 2.126, 20.319], [9.442, 7.428, 18.537], [3.551, 8.972, 22.569], [4.669, 7.224, 22.858], [6.034, 0.221, 24.33], [10.014, 5.483, 18.805], [3.55, 5.478, 22.57], [4.666, 0.223, 22.855], [10.227, 3.67, 20.736], [7.751, 3.99, 15.058], [7.332, 8.967, 23.959], [3.551, 1.975, 22.568], [4.88, 7.427, 20.688], [8.802, 5.47, 22.57], [6.078, 1.967, 22.372], [8.476, 0.217, 24.381], [3.385, 3.306, 16.912], [8.716, 0.028, 19.055], [2.084, 8.971, 23.963], [0.856, 5.46, 20.337], [3.227, 3.725, 24.382], [3.003, 4.584, 14.391], [4.836, 3.41, 20.728], [8.476, 3.716, 24.38], [4.666, 3.726, 22.856], [8.481, 7.219, 24.387], [7.329, 1.966, 23.956], [1.427, 2.655, 16.854], [2.142, 7.037, 20.007], [2.563, 1.755, 18.66], [2.081, 1.973, 23.958], [3.846, 7.263, 18.927], [0.785, 3.724, 24.332], [8.803, 8.967, 22.569], [1.206, 9.016, 20.209], [4.132, 5.343, 18.468], [9.92, 7.219, 22.861], [9.916, 3.718, 22.856], [0.832, 8.962, 22.378], [7.332, 5.468, 23.959], [10.134, 0.418, 20.613], [6.279, 8.954, 20.38], [3.233, 7.226, 24.389], [3.903, 0.202, 18.772], [7.954, 1.888, 18.654], [5.208, 1.935, 18.631], [4.874, 0.021, 20.531], [6.08, 8.965, 22.374], [6.039, 7.219, 24.332], [3.822, 3.48, 19.053], [2.125, 3.874, 20.047], [6.035, 3.722, 24.33], [2.081, 5.474, 23.962], [2.204, 0.205, 20.496], [0.828, 1.967, 22.374], [7.362, 0.257, 20.515], [1.079, 1.929, 20.234], [6.079, 5.469, 22.374], [7.572, 3.696, 20.46], [0.829, 5.467, 22.376], [0.377, 7.5, 16.972], [4.64, -0.294, 16.783], [3.227, 0.225, 24.38], [8.801, 1.966, 22.566], [9.653, 5.773, 15.442], [0.79, 7.218, 24.337], [0.786, 0.223, 24.331], [5.416, 8.621, 18.556], [8.868, 3.689, 19.016], [2.697, 9.053, 18.58], [9.917, 0.218, 22.856], [8.144, 5.174, 12.722], [6.335, 8.819, 16.746], [1.697, 1.93, 13.387], [6.382, 1.354, 14.228], [10.219, 7.302, 20.63], [6.288, 7.419, 15.359], [7.253, 5.701, 16.12], [0.07, 2.384, 18.412], [1.574, 6.734, 14.792], [10.206, 8.109, 12.854], [3.635, 5.217, 16.289], [2.359, 9.127, 15.839], [1.499, 5.044, 16.778], [9.478, 4.188, 14.166], [7.641, 10.214, 17.238], [0.702, 4.98, 13.04], [9.869, 6.405, 11.278], [0.341, 3.118, 15.246], [7.699, 4.403, 17.62], [6.478, 2.258, 16.397], [-0.105, 9.28, 18.684], [1.86, 1.015, 15.874]]}, "run_times": ["melt and quench of 2 cells with the learned potential PET-MAD, 64 runs (166 atoms): 2,729 to 7,114 s each on 4 vCPUs (AMD EPYC, Intel Xeon).", "r²SCAN relaxation, 127 runs (166 atoms): 375 to 3,554 s each on 16 vCPUs (AMD EPYC, Intel Xeon).", "HSE06 single point, 3 runs (166 atoms): 745 to 1,917 s each on 16 vCPUs (AMD EPYC, Intel Xeon)."]}